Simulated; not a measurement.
{"formula": "PrRe2", "space_group": "P6_3/mmc", "property": "Bader charges", "method": {"name": "r²SCAN, with Bader's analysis of the density", "program": "our DFT code", "known_error": "In our tests on ten compounds of lanthanides with 4f in the core, our DFT code's charge on the lanthanide was 0.03 to 0.08 e higher than VASP's, and no other element's differed by more."}, "notes": ["Sites are numbered by element in the order of the structure's list, and are given only where an element's atoms differ by 0.05 e or more.", "A Bader charge is not an oxidation state: in a salt it's usually smaller, and in an alloy it also counts how the atoms share the space.", "Our own script averages the atoms' charges, and gives any maximum of the density on a bond between two like atoms of a non-metal or metalloid to those atoms.", "Electrons between the atoms, as in an electride, count as an atom's unless the density has a maximum there.", "The values leave out spin–orbit coupling.", "The remaining notes are on the crystal's structure and ground state.", "Pr is calculated as trivalent, with its 4f electrons held in the core, so their moment and levels are left out. Its PAW file is pslibrary's, regenerated with an added f projector that was set by agreement with VASP.", "The ground state's values with spin–orbit coupling are our DFT code's without it, plus the changes that VASP finds in r²SCAN, since our DFT code can't add it with our PAW files that hold 4f electrons in the core."], "values": {"mean_charges_e": {"Pr": 1.37, "Re": -0.68}, "charges_of_unlike_sites_e": {"Re1": -0.63, "Re2": -0.7}, "mean_basin_volumes_Å3": {"Pr": 18.0, "Re": 20.5}}, "structure": {"cell": {"a": 5.523, "c": 8.93}, "sites": [["Pr", "4f", "1/3", "2/3", 0.0622], ["Re", "2a", 0, 0, 0], ["Re", "6h", 0.8306, 0.6612, 0.25]], "relaxed_in": "r²SCAN", "starting_structure": "a calculated one from the Materials Project"}, "ground_state": {"method": "r²SCAN", "program": "our DFT code", "energy_above_hull_meV_per_atom": 86, "magnetic_order_without_4f_moments": "none"}, "run_times": {"this_property": ["Our DFT code, r²SCAN single point with Bader charges (12 atoms, 486 k-points): 41 s on 4 vCPUs (AMD EPYC)."]}}